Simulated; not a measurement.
{"formula": "TlAlS2", "space_group": "C2/c", "property": "effective masses", "method": {"name": "r²SCAN+rVV10 without spin–orbit coupling or phonons, as the bare bands' conductivity masses, averaged over each edge's carriers at 300 K", "program": "The DFT code and BoltzTraP2 26.3.1", "known_error": "Without spin–orbit coupling, masses in compounds of Tl, Pb, Bi, Po or At can be far off, and in our tests on two lead chalcogenides were about four times the measured ones or more."}, "notes": ["A carrier's mass is the harmonic mean over directions.", "The distance to the next band is the least at one k-point, among the states within 0.1 eV of the edge.", "Spin–orbit coupling on its heavy atoms can change the masses markedly.", "Coordinates of k are in the reciprocal axes of the conventional cell.", "The remaining notes are on the crystal's structure and ground state.", "The gap in r²SCAN+rVV10 is typically 20 to 30% too narrow, by our tests.", "With spin–orbit coupling a gap in r²SCAN+rVV10 is usually too narrow, so it needn't be nearer the real one than the gap without."], "caution": "The crystal's structure or ground state is in some doubt; see the notes after the results.", "values": {"electron_mass_mₑ": 0.44, "electron_masses_by_direction_mₑ": {"at 13° from the normal to the ab plane": 0.43, "across that direction": 0.45}, "electron_density_of_states_mass_mₑ": 1.0, "effective_density_of_conduction_states_at_300_K_per_cm3": 2.6e+19, "conduction_bottom_at": "near k = (0, 0.25, 0)", "distance_to_the_next_conduction_band_eV": 0.17, "hole_mass_mₑ": 0.51, "hole_masses_by_direction_mₑ": {"at 3° from the normal to the ab plane": 0.27, "across that direction": 0.97}, "hole_density_of_states_mass_mₑ": 0.6, "effective_density_of_valence_states_at_300_K_per_cm3": 1.2e+19, "valence_top_at": "Γ", "distance_to_the_next_valence_band_eV": 0.41}, "structure": {"cell": {"a": 10.259, "b": 10.257, "c": 15.133, "beta": 99.88}, "sites": [["Tl", "8f", 0.0361, 0.1881, 0.3886], ["Tl", "8f", 0.2155, 0.439, 0.1131], ["Al", "8f", 0.102, 0.1886, 0.6632], ["Al", "8f", 0.1453, 0.4357, 0.8378], ["S", "4e", 0, 0.4344, 0.25], ["S", "4e", 0, 0.9419, 0.25], ["S", "8f", 0.0437, 0.3124, 0.9287], ["S", "8f", 0.2062, 0.0631, 0.5748], ["S", "8f", 0.246, 0.1884, 0.2488]], "relaxed_in": "r²SCAN+rVV10", "starting_structure": "a calculated one from the Materials Project"}, "ground_state": {"method": "r²SCAN+rVV10", "program": "dft", "energy_above_hull_meV_per_atom": 0, "magnetic_order": "none"}, "notes_on_the_results": {"notes": ["The remaining notes are on the crystal's structure and ground state.", "Learned potentials relaxed some other structures of this formula and put them higher, and DFT didn't calculate them, so one may still be lower."]}, "run_times": {"this_property": ["r²SCAN+rVV10 single point with band energies, 7 runs (32 atoms, 16 k-points): from 12 s (bands at 1 k-point) to 95 s (bands at 320 k-points) on 16 vCPUs (AMD EPYC), summing to 6.6 min.", "BoltzTraP2, band interpolation and Boltzmann transport (32 atoms, 6 bands, 649 irreducible k-points): 12 s on 4 vCPUs (Intel Xeon).", "Together these used 1.8 vCPU-hours."]}}